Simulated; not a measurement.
{"material": "amorphous SiO₂/largely crystalline HfO₂ with an oxide layer of 50% Pb and 50% Sr", "family": "dipole layers between amorphous silica and largely crystalline hafnia", "design": {"dopant": "Sr", "codopant": "Pb", "share": 50}, "added_cations_1e14_per_cm2": {"Pb": 3.63, "Sr": 3.63}, "method": "Learned potentials made this structure. NEP89 quenched the two films, and PET-MAD relaxed them, and then, with every mass set to 25 u, melted the middle of the stack at 5000 K, held it at 3200 K for 4.5 ps, cooled it to 1400 K in 9 ps and then to 100 K, and relaxed it. r²SCAN at 500 eV (PAW, Γ point, dipole correction) then relaxed it for up to 12 steps, towards 0.12 eV/Å. Atoms tagged 0 stayed where the potentials put them, and those tagged 2 moved as one body. The undoped stacks' and crystalline oxides' values were calculated beforehand in the DFT code, with the same PAW files. A threshold shift is the vacuum step of a blank, which is the same stack with a layer of HfO₂, less this stack's.", "check_against_measurements": "This method missed its check: for six elements, differences between mean shifts were 0.32 V off, where 0.25 was allowed and predicting no change gives 0.44. That supports a large change's direction, and not its size. The other quantities are unchecked. No measured shift was compared for Pb. Measured with Sr alone, in other stacks: the most negative of five caps of unknown dose (Kirsch et al., Applied Physics Letters, 2008), whose shifts were 0.25 to 0.6 V in size (Sivasubramani et al., VLSI Symposium 2007).", "limits": "There is no silicon channel, gate metal or fixed charge, and the layer was put at the interface by hand. The potentials have no explicit long-range electrostatics. PET-MAD's energies favour large dipoles more than r²SCAN's do, so it probably exaggerates differences between layers. The slab's free faces can set its gap. The melt's height is fixed by an assumed volume for each oxide, which the added thickness mostly repeats.", "note": "This is one small glass. Its step scatters from glass to glass by 0.6 to 1.2 V, depending on the layer, so only the mean of many is a prediction. A state's shares are as the DFT code divides it among the atoms, and another division would give other shares.", "zero_of_the_shifts": "The blank only adds HfO₂ to HfO₂, which should shift nothing, yet its vacuum step lies 0.26 ± 0.05 V from that of the stack with no layer, for an unknown cause. So the zero of these shifts is unsure by about that much, and those from the blank were mostly more negative than the measured ones.", "threshold_shift_of_all_cells_V": {"mean": -1.064, "standard_error": 0.081, "cells": 126, "mean_from_the_stack_with_no_layer": -0.791}, "r2SCAN": {"vacuum_step_hafnia_less_silica_eV": -0.637, "slab_gap_eV": 3.912, "highest_filled_state_shares": {"O": 0.83, "Si": 0.01, "Hf": 0.03, "Sr": 0.0, "Pb": 0.13}, "lowest_empty_state_shares": {"O": 0.44, "Si": 0.01, "Hf": 0.29, "Sr": 0.02, "Pb": 0.24}, "threshold_shift_V": -0.728, "largest_force_left_eV_per_angstrom": 0.115, "dopants": {"Pb": {"effective_coordination_number": 3.39, "oxygen_bond_angstrom": 2.309, "share_of_its_oxygens_on_Si": 0.58, "share_of_its_oxygens_on_Hf": 0.42}, "Sr": {"effective_coordination_number": 5.07, "oxygen_bond_angstrom": 2.551, "share_of_its_oxygens_on_Si": 0.55, "share_of_its_oxygens_on_Hf": 0.55}}, "Si_O_Si_bridges": 43, "oxygens_on_one_Si": 10, "O_O_bonds": 0}, "structure_from_the_learned_potentials": {"cell_angstrom": [10.5, 10.5, 30.0], "elements": "O O O O O Si Si O Si Si Si Si O O O O O O Si O O O Si O Si Si O Si Si O O O O O O Si O O O O Si O O O O Si Si Si O O O Si Si Si O O O O O O O Si O O O Si O O Si Si O O Hf O O O Hf Hf O O O O Hf O O Hf O O Hf O Hf O O O Hf O O O O O Hf Hf O O O O O O O Hf O O O O O O O Hf Hf Hf Hf O O O O O Hf O O Hf Hf O O Hf Hf O O Hf Hf O Hf Hf O O Sr O Pb O O O Pb Sr Sr O O O O Pb Sr Pb", "tags": "0001110111010010110000111011001110100011000101001010110000100111100011111221121121211121112222111222211222222112111211222111222222121121121112211111111111111111", "positions_angstrom": [[0.65, 7.372, 8.951], [7.923, 1.244, 9.18], [8.606, 9.774, 6.166], [0.591, 2.359, 12.804], [2.964, 9.212, 10.1], [8.302, 6.304, 10.086], [7.054, 9.508, 6.609], [7.241, 5.933, 11.277], [8.347, 2.809, 9.568], [6.383, 4.562, 11.122], [3.577, 5.791, 7.542], [3.48, 8.295, 11.351], [9.646, 9.429, 8.474], [1.666, 3.479, 5.614], [8.981, 7.767, 10.476], [0.365, 2.667, 7.713], [9.505, 4.424, 12.761], [4.478, 6.272, 13.848], [6.63, 6.561, 7.344], [2.725, 1.775, 7.236], [2.504, 6.864, 6.942], [7.392, 6.573, 8.789], [1.418, 1.002, 13.146], [2.215, 7.731, 12.167], [4.089, 2.056, 14.103], [6.426, 0.661, 8.917], [5.725, 0.42, 10.409], [9.62, 2.857, 12.289], [10.016, 9.482, 6.906], [9.395, 3.806, 5.842], [9.624, 2.648, 10.632], [9.445, 5.246, 9.946], [6.674, 10.04, 12.893], [0.58, 0.2, 6.723], [2.621, 1.284, 14.21], [1.262, 1.297, 7.726], [8.175, 3.65, 8.155], [7.003, 2.709, 5.915], [7.21, 3.303, 10.613], [5.231, 4.742, 9.978], [0.353, 3.848, 6.566], [1.536, 0.612, 9.154], [5.041, 6.431, 7.633], [2.128, 0.612, 11.731], [3.737, 4.37, 6.796], [4.268, 4.904, 13.094], [5.783, 1.675, 6.225], [3.136, 2.977, 6.231], [8.511, 1.933, 12.994], [4.432, 2.27, 5.498], [1.273, 1.615, 18.797], [7.929, 3.869, 6.568], [3.904, 5.579, 10.291], [1.786, 10.241, 10.44], [6.676, 9.743, 8.182], [6.801, 7.912, 6.44], [5.627, 1.62, 7.859], [6.175, 0.134, 5.783], [5.691, 4.293, 12.539], [0.434, 5.36, 7.183], [0.163, 8.031, 6.489], [10.152, 8.476, 9.64], [0.42, 9.387, 10.723], [4.804, 1.41, 12.759], [4.307, 7.109, 10.611], [0.928, 6.899, 7.396], [2.892, 5.455, 8.973], [7.207, 5.324, 6.458], [5.432, 0.088, 12.018], [9.605, 5.529, 14.042], [3.254, 5.0, 11.686], [6.011, 4.222, 16.79], [7.655, 5.276, 16.74], [1.514, 0.09, 22.49], [10.259, 8.195, 24.5], [8.261, 9.002, 19.011], [3.485, 7.735, 19.397], [3.262, 1.506, 22.973], [0.088, 9.42, 19.959], [2.992, 9.611, 19.862], [6.763, 0.136, 24.444], [10.047, 6.919, 13.282], [10.26, 6.755, 22.976], [1.732, 7.164, 18.69], [6.78, 0.875, 20.776], [4.592, 2.992, 17.534], [5.01, 7.869, 22.686], [0.272, 5.049, 15.002], [10.313, 7.696, 19.004], [3.402, 6.492, 20.88], [5.011, 9.342, 24.074], [8.522, 5.341, 22.49], [3.261, 0.137, 24.446], [8.508, 7.867, 22.688], [1.498, 0.424, 20.351], [6.802, 6.638, 20.736], [4.913, 1.285, 18.45], [6.757, 8.195, 24.502], [5.011, 2.62, 22.682], [6.762, 5.385, 24.445], [5.011, 4.092, 24.073], [8.5, 5.087, 20.382], [4.985, 6.479, 18.783], [10.264, 5.386, 24.45], [3.261, 5.387, 24.448], [3.262, 8.197, 24.5], [8.522, 0.089, 22.49], [1.513, 5.339, 22.49], [10.263, 0.135, 24.448], [6.759, 7.615, 18.817], [7.859, 10.117, 15.708], [8.512, 2.618, 22.688], [3.992, 3.983, 19.221], [10.219, 8.481, 17.14], [10.356, 1.167, 16.548], [1.51, 7.868, 22.689], [5.366, 8.976, 19.4], [10.067, 2.759, 18.036], [3.26, 6.757, 22.975], [6.759, 6.756, 22.976], [1.512, 9.342, 24.075], [0.736, 4.35, 17.866], [8.466, 6.158, 18.563], [6.782, 4.076, 20.133], [5.016, 0.093, 22.489], [10.263, 2.945, 24.497], [8.512, 9.341, 24.075], [6.76, 2.946, 24.499], [1.514, 2.618, 22.686], [1.514, 4.091, 24.075], [9.142, 10.143, 17.107], [3.264, 2.946, 24.499], [6.775, 7.202, 16.856], [4.887, 0.333, 20.158], [6.76, 1.508, 22.974], [10.093, 6.51, 20.715], [3.271, 1.412, 20.898], [8.515, 4.091, 24.074], [5.168, 5.141, 20.339], [8.73, 1.086, 18.582], [8.634, 0.132, 20.312], [10.263, 1.504, 22.973], [5.012, 5.342, 22.488], [2.831, 2.901, 16.687], [7.41, 1.958, 15.2], [3.647, 3.626, 13.886], [2.023, 5.073, 16.33], [4.995, 1.862, 15.409], [8.15, 5.703, 14.802], [9.693, 3.664, 19.847], [1.264, 8.097, 14.204], [0.768, 5.759, 11.326], [6.353, 7.849, 14.477], [10.199, 1.265, 20.944], [4.432, 9.284, 12.211], [8.65, 3.544, 16.844], [0.512, 10.282, 13.691], [2.1, 0.766, 16.795], [1.595, 4.531, 20.127], [8.836, 10.248, 12.423]]}, "structure_after_r2SCAN": {"cell_angstrom": [10.5, 10.5, 30.0], "elements": "O O O O O Si Si O Si Si Si Si O O O O O O Si O O O Si O Si Si O Si Si O O O O O O Si O O O O Si O O O O Si Si Si O O O Si Si Si O O O O O O O Si O O O Si O O Si Si O O Hf O O O Hf Hf O O O O Hf O O Hf O O Hf O Hf O O O Hf O O O O O Hf Hf O O O O O O O Hf O O O O O O O Hf Hf Hf Hf O O O O O Hf O O Hf Hf O O Hf Hf O O Hf Hf O Hf Hf O O Sr O Pb O O O Pb Sr Sr O O O O Pb Sr Pb", "tags": "0001110111010010110000111011001110100011000101001010110000100111100011111221121121211121112222111222211222222112111211222111222222121121121112211111111111111111", "positions_angstrom": [[0.65, 7.372, 8.951], [7.923, 1.244, 9.18], [8.606, 9.774, 6.166], [0.707, 2.074, 12.669], [2.942, 9.051, 9.913], [8.292, 6.305, 10.087], [7.054, 9.508, 6.609], [7.239, 5.907, 11.285], [8.4, 2.782, 9.542], [6.43, 4.502, 11.107], [3.577, 5.791, 7.542], [3.494, 8.178, 11.19], [9.646, 9.429, 8.474], [1.666, 3.479, 5.614], [8.949, 7.769, 10.463], [0.365, 2.667, 7.713], [9.617, 4.11, 12.64], [4.363, 6.128, 13.766], [6.63, 6.561, 7.344], [2.725, 1.775, 7.236], [2.504, 6.864, 6.942], [7.392, 6.573, 8.789], [1.53, 0.726, 13.032], [2.24, 7.535, 11.954], [4.099, 1.894, 13.973], [6.426, 0.661, 8.917], [5.666, 0.384, 10.331], [9.741, 2.554, 12.142], [10.016, 9.482, 6.906], [9.395, 3.806, 5.842], [9.75, 2.583, 10.479], [9.408, 5.233, 9.894], [6.64, 9.949, 12.787], [0.58, 0.2, 6.723], [2.697, 1.063, 14.108], [1.262, 1.297, 7.726], [8.175, 3.65, 8.155], [7.003, 2.709, 5.915], [7.325, 3.276, 10.656], [5.295, 4.64, 9.93], [0.353, 3.848, 6.566], [1.536, 0.612, 9.154], [5.041, 6.431, 7.633], [2.31, 0.406, 11.643], [3.737, 4.37, 6.796], [4.239, 4.751, 13.021], [5.783, 1.675, 6.225], [3.136, 2.977, 6.231], [8.672, 1.542, 12.769], [4.432, 2.27, 5.498], [1.173, 1.193, 18.484], [7.929, 3.869, 6.568], [3.97, 5.486, 10.246], [1.827, 10.126, 10.346], [6.676, 9.743, 8.182], [6.801, 7.912, 6.44], [5.627, 1.62, 7.859], [6.175, 0.134, 5.783], [5.709, 4.22, 12.511], [0.434, 5.36, 7.183], [0.163, 8.031, 6.489], [10.135, 8.466, 9.644], [0.428, 9.369, 10.708], [4.826, 1.341, 12.62], [4.414, 7.003, 10.546], [0.928, 6.899, 7.396], [2.892, 5.455, 8.973], [7.207, 5.324, 6.458], [5.423, -0.013, 11.914], [9.664, 5.283, 13.831], [3.295, 4.848, 11.595], [5.997, 3.892, 16.518], [7.644, 4.896, 16.361], [1.39, -0.458, 22.071], [10.135, 7.647, 24.081], [8.154, 8.551, 18.579], [3.381, 7.24, 18.969], [3.138, 0.958, 22.554], [-0.017, 8.919, 19.477], [2.889, 9.117, 19.443], [6.639, -0.412, 24.026], [10.157, 6.631, 13.036], [10.136, 6.207, 22.558], [1.646, 6.717, 18.194], [6.656, 0.382, 20.37], [4.618, 2.571, 17.229], [4.886, 7.321, 22.267], [0.26, 4.915, 14.917], [10.231, 7.162, 18.582], [3.289, 6.011, 20.457], [4.887, 8.794, 23.656], [8.398, 4.793, 22.072], [3.137, -0.411, 24.027], [8.384, 7.319, 22.27], [1.372, -0.116, 19.954], [6.703, 6.156, 20.329], [4.85, 0.814, 18.08], [6.633, 7.647, 24.084], [4.887, 2.073, 22.264], [6.638, 4.838, 24.026], [4.887, 3.544, 23.655], [8.4, 4.596, 19.974], [4.887, 6.012, 18.36], [10.14, 4.838, 24.031], [3.137, 4.839, 24.029], [3.138, 7.649, 24.082], [8.398, -0.459, 22.072], [1.389, 4.791, 22.072], [10.139, -0.413, 24.029], [6.655, 7.164, 18.429], [8.062, 9.692, 15.114], [8.388, 2.07, 22.269], [3.895, 3.501, 18.903], [10.114, 7.978, 16.715], [10.37, 0.682, 16.227], [1.386, 7.32, 22.271], [5.252, 8.504, 18.97], [9.972, 2.306, 17.633], [3.136, 6.209, 22.556], [6.635, 6.208, 22.558], [1.388, 8.794, 23.657], [0.679, 3.872, 17.581], [8.4, 5.708, 18.165], [6.677, 3.619, 19.654], [4.892, -0.454, 22.071], [10.139, 2.397, 24.078], [8.388, 8.793, 23.656], [6.636, 2.398, 24.08], [1.39, 2.07, 22.267], [1.39, 3.543, 23.656], [9.136, 9.671, 16.717], [3.14, 2.398, 24.081], [6.732, 6.823, 16.472], [4.76, -0.168, 19.764], [6.636, 0.96, 22.556], [9.975, 6.026, 20.311], [3.137, 0.916, 20.485], [8.391, 3.543, 23.656], [5.074, 4.692, 19.937], [8.601, 0.629, 18.134], [8.494, -0.33, 19.874], [10.139, 0.957, 22.555], [4.888, 4.794, 22.07], [2.834, 2.482, 16.451], [7.403, 1.601, 14.811], [3.645, 3.46, 13.802], [2.049, 4.727, 16.186], [5.046, 1.635, 15.235], [8.151, 5.442, 14.459], [9.545, 3.138, 19.453], [1.406, 7.726, 14.056], [0.832, 5.51, 11.108], [6.372, 7.486, 14.137], [10.073, 0.739, 20.53], [4.409, 9.185, 12.06], [8.632, 3.135, 16.376], [0.727, 9.967, 13.602], [2.137, 0.361, 16.529], [1.563, 3.655, 19.84], [8.888, 9.716, 12.797]]}, "run_times": ["melt and quench of 2 cells with the learned potential PET-MAD, 64 runs (160 atoms): 3,573 to 6,079 s each on 4 vCPUs (AMD EPYC, Intel Xeon).", "r²SCAN relaxation, 128 runs (160 atoms): 104 to 586 s each on 16 vCPUs (AMD EPYC, Intel Xeon).", "HSE06 single point, 4 runs (160 atoms): 405 to 635 s each on 16 vCPUs (AMD EPYC)."]}